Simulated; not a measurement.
{"formula": "BaAuGa2Ge", "space_group": "P4mm", "property": "Bader charges", "method": {"name": "r²SCAN, with Bader's analysis of the density", "program": "our DFT code", "known_error": "In our tests on over 100 crystals, our DFT code's and VASP's mean charges of an element differed by 0.01 e in the median, and by about 0.3 e at most, in perchlorates, where our DFT code's match a calculation with all the electrons."}, "notes": ["Sites are numbered by element in the order of the structure's list, and are given only where an element's atoms differ by 0.05 e or more.", "A Bader charge is not an oxidation state: in a salt it's usually smaller, and in an alloy it also counts how the atoms share the space.", "Our own script averages the atoms' charges, and gives any maximum of the density on a bond between two like atoms of a non-metal or metalloid to those atoms.", "Electrons between the atoms, as in an electride, count as an atom's unless the density has a maximum there.", "The values leave out spin–orbit coupling."], "structure": {"cell": {"a": 4.596, "c": 10.744}, "sites": [["Ba", "1a", 0, 0, 0], ["Ba", "1b", 0.5, 0.5, 0.4951], ["Au", "1a", 0, 0, 0.3633], ["Au", "1b", 0.5, 0.5, 0.8693], ["Ga", "1a", 0, 0, 0.61], ["Ga", "1b", 0.5, 0.5, 0.1138], ["Ga", "2c", 0.5, 0, 0.7461], ["Ge", "2c", 0.5, 0, 0.2443]], "relaxed_in": "r²SCAN", "starting_structure": "a calculated one, made by putting other elements into a structure from the Materials Project or the Crystallography Open Database and relaxing it with the learned potential PET-OMat"}, "values": {"mean_charges_e": {"Ba": 1.27, "Au": -1.03, "Ga": -0.03, "Ge": -0.18}, "charges_of_unlike_sites_e": {"Au1": -0.94, "Au2": -1.13, "Ga1": -0.24, "Ga2": 0.03, "Ga3": 0.04}, "mean_basin_volumes_Å3": {"Ba": 25.6, "Au": 26.7, "Ga": 20.0, "Ge": 21.1}}, "ground_state": {"method": "r²SCAN", "program": "our DFT code", "energy_above_hull_meV_per_atom": 36, "magnetic_order": "none"}, "notes_on_the_results": {"notes": ["The remaining notes are on the crystal's structure and ground state.", "The crystal lies 36 meV per atom above another structure of this formula, one built by analogy with a form of BaAuIn₂Ge, in space group I4mm."]}, "run_times": {"this_property": ["Our DFT code, r²SCAN single point with Bader charges (10 atoms, 384 k-points): 52 s on 4 vCPUs (AMD EPYC)."]}}